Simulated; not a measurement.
{"formula": "La4IrSb", "space_group": "P2_1/m", "property": "Mössbauer parameters", "of": {"nucleus": "193Ir"}, "method": {"name": "r²SCAN", "program": "dft", "known_error": "These runs use the DFT code's usual PAW data, as the ground state did."}, "notes": ["The hyperfine field rests on the calculated magnetic order, leaves out its orbital and dipolar parts, which can be as large, and isn't given as a value. It has hardly been tested at this nucleus, and may be several times off.", "Spin–orbit coupling is left out, which can move the gradients at and beside Ir and Sb. In our tests it moved some heavy elements' by next to nothing, and Bi's in Bi₂Se₃ by over half.", "The gradients are those of the magnetic state, whose order, uneven filling of the orbitals or slight distortion can give a site a gradient or an asymmetry that the structure's symmetry forbids.", "Where the asymmetry is near 1, the signs and Vzz's axis say little."], "caution": "The crystal's structure or ground state is in some doubt; see the notes after the results.", "structure": {"cell": {"a": 6.682, "b": 7.095, "c": 8.312, "beta": 93.38}, "sites": [["La", "2e", 0.0879, 0.25, 0.0738], ["La", "2e", 0.8512, 0.25, 0.6235], ["La", "4f", 0.4017, 0.5062, 0.7833], ["Ir", "2e", 0.6859, 0.25, 0.9322], ["Sb", "2e", 0.2932, 0.25, 0.449]], "relaxed_in": "r²SCAN", "starting_structure": "a calculated one from the Alexandria database"}, "values": {"sites": {"Ir": {"isomer_shift_mm_per_s": 3.0, "quadrupole_splitting_mm_per_s": 3.31, "Vzz_1e21_V_per_m2": 19.3, "asymmetry": 0.85, "Vzz_axis": "at 42° to its shortest bond (to La)", "contact_hyperfine_field_T": null}}}, "ground_state": {"method": "r²SCAN", "program": "dft", "energy_above_hull_meV_per_atom": 90, "magnetic_order": "antiferromagnetic"}, "notes_on_the_results": {"notes": ["The parameters are for atoms at rest. Velocities are for the γ ray of 73 keV. The splitting has the sign of eQVzz, for the ground level's tabulated quadrupole moment Q of +751 mb (Stone, IAEA, INDC(NDS)-0833, 2021).", "At Ir the calculation gives a contact hyperfine field of size 18.1 T.", "The isomer shift is against Ir metal, from the density at the nucleus by a straight line that is fitted to the measured shifts of 7 sites. So few sites make the known error itself unsure, and five of them are complex ions, which we calculated in salts of our own choice.", "The remaining notes are on the crystal's structure and ground state.", "DFT often gives a metal weak moments that the real one lacks, so this one's may not be real."]}, "run_times": {"this_property": ["r²SCAN single point with electric field gradients (12 atoms, 480 k-points, spin-polarised): 11 min on 16 vCPUs (Intel Xeon).", "r²SCAN single point with electric field gradients on a coarser k-mesh as a check (12 atoms, 240 k-points, spin-polarised): 3.6 min on 16 vCPUs (Intel Xeon).", "Together these used 4.0 vCPU-hours."]}}